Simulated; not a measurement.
{"formula": "AlCrGeO6", "space_group": "P4_2nm", "property": "magnetocrystalline anisotropy and orbital moments", "method": {"name": "r²SCAN with spin–orbit coupling, by second variation with a local stand-in for r²SCAN's exchange–correlation kernel in the spins' response", "program": "dft", "known_error": "On 20 ferromagnetic metals in our tests, given their measured structures and orders, it had the measured easy direction for 15 and the anisotropy constant within a factor of two for 10, but another order can reverse its sign."}, "notes": ["The finest k-mesh has 1,728 points, with 98 empty bands and a smearing of 0.1 eV.", "An element's sites are numbered as they come in the structure.", "The remaining notes are on the crystal's structure and ground state.", "r²SCAN+U can choose the wrong magnetic order, or give one to a crystal that really has none."], "caution": "The crystal's structure or ground state is in some doubt; see the notes after the results.", "values": {"anisotropy_constant_MJ_per_m3": null}, "structure": {"cell": {"a": 4.382, "c": 8.584}, "sites": [["Al", "2a", 0, 0, 0], ["Cr", "2a", 0, 0, 0.3327], ["Ge", "2a", 0, 0, 0.6671], ["O", "4c", 0.1957, 0.1957, 0.1671], ["O", "4c", 0.195, 0.195, 0.4989], ["O", "4c", 0.1992, 0.1992, 0.8329]], "relaxed_in": "r²SCAN+U (U = 1 eV on Cr)", "starting_structure": "a calculated one from the Alexandria database"}, "ground_state": {"method": "r²SCAN+U", "program": "dft", "energy_above_hull_meV_per_atom": 76, "magnetic_order": "ferromagnetic"}, "notes_on_the_results": {"notes": ["None of the figures below is given as a value, since it is an oxide or a halide that comes out as a metal, which is often false and then spoils the anisotropy.", "Spin–orbit coupling is added to the collinear state by second variation. In r²SCAN the spin moments within atomic spheres are Cr 1.12, O1 −0.06, O2 −0.07, O3 −0.06 μB. This calculation leaves out the U, so its moments and gap differ from the ground state's. The net spin moment gives μ₀M = 0.14 T.", "The easy axis comes out as c. Spins at right angles to it, along a, cost 0.0019 meV per magnetic atom more, so K = 0.0037 MJ/m³, to within about 0.0004 from the k-points and their smearing.", "Orbital moments within atomic spheres, in second variation, with the spins along c and then along a, and positive where parallel to the atom's spin: Cr −0.020 and −0.017 μB.", "The remaining notes are on the crystal's structure and ground state.", "The crystal comes out as a metal with its U, which suits insulators: a U favours moments, and an order of charges or orbitals that would open a gap can be missed."]}, "run_times": {"this_property": ["r²SCAN single point with force-theorem magnetic anisotropy, 2 runs (18 atoms, 216 k-points, spin-polarised): 44 s and 2.2 min (1,728-point k-mesh for the non-self-consistent bands) on 16 vCPUs (AMD EPYC).", "pymatgen, Ewald sums of magnetic dipoles: 1 s on 4 vCPUs (AMD EPYC).", "Together these used 47 vCPU-minutes."]}}